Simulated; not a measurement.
{"formula": "Na3Eu(CO3)3", "space_group": "Ama2", "property": "lattice thermal conductivity", "of": {"temperature_K": 300}, "method": {"name": "the phonons' Boltzmann equation by relaxation times, with three-phonon and isotope scattering but none by spins, and wave-like tunnelling between branches, on forces from r²SCAN", "program": "The DFT code and phono3py 4.13, with our own scripts for the force constants", "known_error": "In our tests near 300 K, some in PBEsol, crystals that were too anharmonic for this method or had imaginary modes came out at 0.3 to 4 times the measured value."}, "notes": ["The forces are those of the ferromagnetic state that was calculated, at 0 K. Heat that the spins carry is left out, and so is their scattering of phonons. That scattering would lower the lattice's part, above all where the spins are disordered. In our test at 300 K, MnF₂, MnO and MnTe, and NiO and Fe₂O₃ with a U, came out at 0.7 to 1.4 times their measured conductivities, but Cr₂O₃ at 3.4 times.", "An element's sites are numbered in the order in which the structure lists them.", "Wavevectors q are in the reciprocal axes of the conventional cell. After ≡ comes the shortest equivalent one.", "The remaining notes are on the crystal's structure and ground state.", "r²SCAN puts Eu's filled 4f levels too high, which narrows the gap of a compound of divalent Eu or closes it, and its volume can be 5% too small. It also binds trivalent Eu too weakly, by about 0.6 eV for each Eu atom beyond its usual error, in our test against measurement.", "Beside the open 4f shell of trivalent Ce, Eu or Yb, the gap in r²SCAN usually opens at the 4f levels, and was 4 to 8 times too narrow in our tests on five oxides.", "r²SCAN can choose the wrong magnetic order, or give one to a crystal that really has none."], "caution": "Some of these results are doubtful; see the notes after them.", "structure": {"cell": {"a": 9.941, "b": 11.006, "c": 7.144}, "sites": [["Na", "4a", 0, 0, 0], ["Na", "4b", 0.25, 0.0164, 0.3189], ["Na", "4b", 0.25, 0.2936, 0.4327], ["Eu", "4b", 0.25, 0.2266, 0.9293], ["C", "4b", 0.25, 0.0105, 0.703], ["C", "8c", 0.0011, 0.2976, 0.7582], ["O", "4b", 0.25, 0.0076, 0.8858], ["O", "4b", 0.25, 0.1146, 0.6231], ["O", "4b", 0.25, 0.4118, 0.1094], ["O", "8c", 0.0098, 0.1984, 0.8507], ["O", "8c", 0.1101, 0.3584, 0.7273], ["O", "8c", 0.1127, 0.1624, 0.2011]], "relaxed_in": "r²SCAN", "starting_structure": "a measured one from the Crystallography Open Database"}, "values": {"conductivity_W_per_m_K": null}, "ground_state": {"method": "r²SCAN", "program": "dft", "energy_above_hull_meV_per_atom": 0, "magnetic_order": "ferromagnetic", "kind_of_order_is_decided_in_this_method": false}, "notes_on_the_results": {"notes": ["The conductivity isn't settled, since the fitted force constants give imaginary phonons, among them one of 37i cm⁻¹ at the zone-boundary point q = (0, 0, 1) ≡ (0, 1, 0) (in the Brillouin zone of Ama2), with 70% of its kinetic energy on O (20% on O4 and 19% on O6), 13% on C (13% on C2) and 11% on Eu, so the crystal may be unstable at 0 K in this method, though the error from the fit or the k-points can be as large in a soft mode.", "With the imaginary modes simply left out, phono3py gives 0.94 W/(m K) at 300 K, as a mean over directions, with principal values from 0.77 to 1.1. That is by relaxation times and tunnelling, and without four-phonon scattering. It may be far off, and counts as no value. In our test in DFT, five real crystals with modes of up to 110i cm⁻¹ came out at 0.3 to 1.9 times their measured conductivities.", "A separate calculation of its harmonic spectrum, by frozen waves, found no imaginary mode at its own wavevectors.", "The remaining notes are on the crystal's structure and ground state.", "Its Eu has a moment of about 6 μB, which marks it as trivalent, or nearly so. The real trivalent ion has no moment in its ground state, since its orbital moment, which is left out here, cancels its spin. r²SCAN also puts its one empty majority-spin 4f level at or just above the Fermi level, which closes any real gap or makes it far too narrow.", "The magnetic order is undecided, since the lowest states are too close to rank with confidence.", "The gap depends on the order: in r²SCAN and on the same k-points, another state, with opposed spins and no net moment, has a gap that is 0.06 eV wider.", "A distortion to a lower symmetry shifts atoms by up to 0.04 Å, which is averaged out in the structure that is given."]}, "run_times": {"this_property": ["Drawing of randomly displaced supercells: 8 s on 4 vCPUs (Intel Xeon).", "r²SCAN single point, 38 runs (spin-polarised): from 3.7 min (192 atoms, 12 k-points) to 65 min (320 atoms, 12 k-points) on 16 vCPUs, summing to 10 h.", "r²SCAN single point, 2 runs (spin-polarised): 8.0 min (320 atoms, 2×2×2 k-mesh) and 9.3 min (256 atoms, 12 k-points) on 32 vCPUs (Intel Xeon).", "PBEsol+U single point, 3 runs (spin-polarised): from 31 s to 44 s (both of those: 64 atoms, 12 k-points) on 16 vCPUs (Intel Xeon), summing to 2.0 min.", "PBEsol+U search for the lowest filling of the orbitals (64 atoms, 9 k-points, spin-polarised, light settings): 7.2 min on 16 vCPUs (Intel Xeon).", "PBEsol+U relaxation, 2 runs (64 atoms, spin-polarised): 2.5 min (12 k-points, 8 steps) and 4.7 min (48 k-points, 2 steps) on 16 vCPUs (Intel Xeon).", "PBEsol+U single point with band energies, 2 runs (32 atoms, 96 k-points, spin-polarised): 56 s (bands at 71 k-points) and 84 s (bands at 20 k-points) on 16 vCPUs (Intel Xeon).", "PBEsol+U DFPT permittivity and Born charges with their ground state (32 atoms, 48 k-points, 4×4×4 k-mesh for the field's response in a reduced basis, spin-polarised): 5.5 min on 16 vCPUs (AMD EPYC).", "phono3py, harmonic phonons, after a fit of force constants to given forces (32 atoms, 150 q-points): 5.2 min on 16 vCPUs (AMD EPYC).", "phono3py, phonon Boltzmann transport by relaxation times with three-phonon scattering, after a fit of force constants to given forces (32 atoms, 150 q-points): 6.3 min on 16 vCPUs (AMD EPYC).", "Together these used 185 vCPU-hours."]}}